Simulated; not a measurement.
{"formula": "KPuO(PO4)", "space_group": "C2/c", "property": "relaxed structure and formation energy", "method": {"name": "r²SCAN", "program": "dft", "known_error": "On compounds of Pa to Cm in our tests, with or without rVV10, it missed over 50 measured formation enthalpies by 0.07 to 0.08 eV per atom and 147 volumes by 2.2% on average."}, "notes": ["A learned potential took the relaxation's first steps, and DFT finished it. No distortion of lower symmetry was looked for, except any that an order of spins or orbitals brings, so the crystal may be unstable against one.", "The values with spin–orbit coupling rest on a further run, with no atom moved and the spins started along c. All the others leave it out. With Pa to Cm we haven't tested the coupling's effect on the formation energy against measurement, and it can differ much between functionals and between programs.", "The hull is built from a list of measured and predicted phases of these elements, in the same method. Most of those were relaxed by a learned potential and then loosely by DFT, which in a few left the potential's cell as it was.", "In our tests the cohesive energies of Th to Cm missed by up to 1 eV per atom.", "The density takes Pu's mass number as 244.", "A label such as O1 counts that element's sites, in the structure's order.", "Our list of phases has no other structure of this formula, so none was compared.", "A partly filled 5f shell has several states in r²SCAN, and a calculation can end in one that is up to 0.1 eV per atom above the lowest, with another gap and another ranking of the magnetic orders.", "The moments on plutonium are the spins alone, without the orbital moment, which opposes the spin and is usually as large or larger. The real moments on plutonium, and their order, may be quite different, or they may vanish.", "Plutonium has no stable isotope, so this crystal is radioactive.", "With spin–orbit coupling a gap in r²SCAN is usually too narrow, so it needn't be nearer the real one than the gap without.", "r²SCAN can choose the wrong magnetic order, or give one to a crystal that really has none."], "caution": "Some of these results are doubtful; see the notes after them.", "structure": {"cell": {"a": 7.24, "b": 9.564, "c": 7.819, "beta": 115.17}, "sites": [["K", "4e", 0, 0.3388, 0.25], ["Pu", "4a", 0, 0, 0], ["P", "4e", 0, 0.6854, 0.25], ["O", "4e", 0, 0.0719, 0.25], ["O", "8f", 0.0839, 0.221, 0.6368], ["O", "8f", 0.1706, 0.4105, 0.887]], "relaxed_in": "r²SCAN", "before_relaxation": {"source": "a calculated one from the Alexandria database", "space_group": "C2/c", "cell": {"a": 7.291, "b": 9.623, "c": 7.845, "beta": 114.59}, "sites": [["K", "4e", 0, 0.3376, 0.25], ["Pu", "4a", 0, 0, 0], ["P", "4e", 0, 0.6846, 0.25], ["O", "4e", 0, 0.0687, 0.25], ["O", "8f", 0.0813, 0.2216, 0.6333], ["O", "8f", 0.1715, 0.4115, 0.8839]]}}, "values": {"formation_energy_eV_per_atom": -2.852, "energy_above_hull_meV_per_atom": 22, "cohesive_energy_eV_per_atom": 5.56, "band_gap_eV": 0.94, "gap_is_direct": true, "least_direct_gap_eV": 0.94, "density_g_per_cm3": 5.34, "volume_Å3_per_atom": 15.31, "magnetic_order": "ferromagnetic", "kind_of_order_is_decided_in_this_method": false, "net_moment_μB_per_formula_unit": 4.0, "formation_energy_with_spin_orbit_eV_per_atom": -2.866, "band_gap_with_spin_orbit_eV": 0.8, "dimensions_of_bonding": 3, "is_polar": false, "nearest_neighbours_Å": {"P–O": 1.55, "Pu–O": 2.07, "K–O": 2.55}, "neighbours": {"K": "7 O at 2.55 to 3.04 Å [2 more O at 3.61 Å]", "Pu": "6 O (2 at 2.07 and 4 at 2.33 Å, the nearest two 180° apart) [PuO₆ octahedron, uneven bonds, angles 82 to 98°]", "P": "4 O at 1.55 Å", "O1": "2 Pu at 2.07 Å (141° apart) and 1 K at 2.55 Å", "O2": "1 P at 1.55 Å, 1 Pu at 2.33 Å and 2 K at 2.81 and 3.04 Å", "O3": "1 P at 1.55 Å, 1 Pu at 2.33 Å and 1 K at 2.70 Å"}, "shortest_distances_of_other_pairs_Å": {"K–P": 3.32, "K–Pu": 3.64, "Pu–Pu": 3.91}, "lowest_mixture_of_other_formulas": [{"formula": "KPO3", "space_group": "P2_1/c", "share_of_atoms": 0.625, "formation_energy_eV_per_atom": -2.45, "structure_is_from": "the Materials Project"}, {"formula": "PuO2", "space_group": "Fm-3m", "share_of_atoms": 0.375, "formation_energy_eV_per_atom": -3.581, "structure_is_from": "the Materials Project"}], "energy_above_that_mixture_meV_per_atom": 22}, "notes_on_the_results": {"notes": ["Through its 6 O, Pu shares corners with 2 Pu (Pu–O–Pu 141°) and 4 P. Through its 4 O, P shares corners with 4 Pu. That count leaves out K.", "The formation energy is relative to bcc K, distorted δ-Pu (not its usual form, antiferromagnetic in r²SCAN, unlike the real metal), black P (measured enthalpies usually start from red P or else from white P, which lies higher) and O₂ molecules.", "The magnetic order is undecided, since the lowest states are too close to rank with confidence.", "The band gap is direct, at Γ. Both edges of the gap belong to the majority spin. The conduction bands are as low at a point near k = (0.29, 0, −0.01), to within 0.01 eV. r²SCAN puts the filled 5f levels of plutonium too high and the empty ones too low, so the real gap may be much wider than r²SCAN's, as it was by 1.5 to 2 eV in our tests of three dioxides. Here k is in the reciprocal axes of the conventional cell."]}, "run_times": {"relaxation_and_ground_state": ["The learned potential PET-OMat, first guess at the structure, which DFT may not use (16 atoms): 7 s on 4 vCPUs (AMD EPYC).", "r²SCAN single point (16 atoms, 45 k-points, spin-polarised): 87 s on 4 vCPUs (Intel Xeon).", "r²SCAN single point, 19 runs (spin-polarised): from 22 s (16 atoms, 96 k-points, light settings) to 4.6 min (32 atoms, 96 k-points) on 16 vCPUs, summing to 23 min.", "r²SCAN relaxation (16 atoms, 84 k-points, spin-polarised, 7 steps): 75 s on 16 vCPUs (AMD EPYC).", "r²SCAN single point with band energies, 3 runs (16 atoms, spin-polarised): from 24 s (48 k-points, bands at 15 k-points) to 86 s (192 k-points, bands at 178 k-points) on 16 vCPUs (Intel Xeon), summing to 3.2 min.", "r²SCAN+SOC single point with band energies, 2 runs (16 atoms, 48 k-points): 4.4 min (bands at 15 k-points) and 9.8 min (with a search for the band edges over many further k-points) on 16 vCPUs (Intel Xeon).", "Together these used 11 vCPU-hours."]}}